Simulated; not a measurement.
{"formula": "Cu2ScInO4", "space_group": "P-3m1", "property": "point defect", "of": {"defect": "O vacancy", "site": ["O", "2d", "1/3", "2/3", 0.4056]}, "method": {"name": "HSE06 supercell at one k-point, with the atoms held where r²SCAN left them after a search in PBEsol, and corrected for its size", "program": "VASP 6.6.1, with our DFT code for the band gap and the permittivities, and pydefect 0.10.1 for the correction", "known_error": "Seven anion vacancies' levels were 0.5 eV from measured ones on average."}, "notes": ["VASP then ran HSE06 on one of the defect's structures and on the perfect cell, with the atoms held. Those are the states that were stable in r²SCAN or might become so, and the hybrid hasn't tested any other charge. The valence-band top is the perfect cell's highest level, moved by r²SCAN's step from its k-point to the true top, and the gap of 2.1 eV is HSE06's by our DFT code.", "The remaining notes are on the crystal's structure and ground state.", "r²SCAN binds monovalent Cu in oxides too weakly against divalent Cu and the metal, by about 0.1 eV for each Cu atom in our test against measurement. So it makes Cu₂O unstable against CuO and Cu, though the real one is stable.", "r²SCAN puts Cu's and Ag's filled d levels too high, so such a compound's gap is typically 0.8 to 1.5 eV too narrow, and can close."], "caution": "Some of these results are doubtful; see the notes after them.", "structure": {"cell": {"a": 3.26, "c": 11.46}, "sites": [["Cu", "2d", "1/3", "2/3", 0.2455], ["Sc", "1a", 0, 0, 0], ["In", "1b", 0, 0, 0.5], ["O", "2d", "1/3", "2/3", 0.0871], ["O", "2d", "1/3", "2/3", 0.4056]], "relaxed_in": "r²SCAN", "starting_structure": "a calculated one from the Open Quantum Materials Database"}, "values": {"host_band_gap_eV": 2.11, "stable_charges": [0], "further_charges_may_be_stable": true, "transition_levels": []}, "ground_state": {"method": "r²SCAN", "program": "our DFT code", "energy_above_hull_meV_per_atom": 19, "magnetic_order": "none"}, "notes_on_the_results": {"notes": ["Charges from +2 to 0 were calculated, in a supercell of 72 atoms whose images lie 9.8 Å apart. There, at one mean-value k-point, away from Γ, VASP relaxed six defect structures with PBEsol, and then, with r²SCAN, the best at each charge that the defect held. A relaxation stops, often at its first step in the second functional, once it is predicted to gain under 4 meV more in the first or 8 meV in the second, and that gain is counted. One that runs out of steps may have up to 50 meV left. The size correction (after Kumagai and Oba) uses a static permittivity of 7.3 to 12.2 by axis. Of two sites it is on the one that is lowest at a charge of +2, by 0.25 eV in PBEsol. Its other charges were started only there, and on another site its levels may differ.", "The defect seems to be neutral at every Fermi level, with no level found in the gap. No positive state was found to be stable in the gap. No negative state was found to be stable in the gap.", "Counting from the valence-band top, the study from r²SCAN's energies, in the same gap, has no level in the gap.", "At a charge of 0, its nearest Cu (at first 1.83 Å away) moves about 0.35 Å inwards, and its 3 nearest In (at first 2.17 Å away) move about 0.1 Å inwards.", "No run was made at a negative charge, since the search stops where PBEsol shows no level of the defect's own for more electrons, so such a state isn't ruled out.", "The study in r²SCAN has these doubts, which the hybrid hasn't tested. A separate search, for the crystal's doping limits, found this defect lower, with a formation energy at the valence-band top of 2.24 eV at a charge of +2, though perhaps on another site. So a stable charge or a level may be missing or wrong here."]}, "run_times": {"this_property": ["Our DFT code, r²SCAN single point (8 atoms, 98 k-points): 5 s on 4 vCPUs (Intel Xeon).", "Our DFT code, HSE06 single point with band energies (8 atoms, 192 k-points, bands at 4 k-points): 53 s on 16 vCPUs (Intel Xeon).", "Our DFT code, r²SCAN single point with band energies (8 atoms, 225 k-points, bands at 4 k-points): 4 s on 4 vCPUs (Intel Xeon).", "Our DFT code, r²SCAN DFPT Γ-point phonons, permittivity and Born charges with their ground state (8 atoms, 192 k-points, further k-points of its own for the field's response): 23 s on 16 vCPUs (AMD EPYC).", "pydefect, finite-size charge corrections, 4 runs: 2 to 3 s each on 4 vCPUs (AMD EPYC), summing to 10 s.", "Its runs, timed or not, include those on the perfect crystal, and the semilocal search for the defect's structures."]}}